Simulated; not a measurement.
{"series": "On CaF₂(111), one Ca atom takes one NMe₂ after another", "what_changes": "their number", "about": "These values are gathered from the members' own records, and the series may have further members that aren't given here. A pair of members is compared in the methods that have both. The methods disagree on it if two put it in opposite orders, each by more than any stated margin, and it's otherwise too close to tell if one is within that margin. Signs are counted likewise. A percentage is null where the mean size is within the margin. Agreement between methods doesn't show that they're right.", "quantities": [{"quantity": "the energy to take up the last ligand from its acid, in eV", "methods_and_checks": ["A model of a step in thermal atomic layer etching. Materials and reagents are varied systematically, so this pair needn't be a known or workable etch. Each value is the energy of its equation's right side less the left, so a large positive one is a very unfavourable step. What isn't in square brackets is a gas. Each gas is the one written molecule, though some would condense or form dimers, as those of Al and Ga do strongly. Plane-wave PAW DFT, with no zero-point terms. Learned potentials proposed the structures, r²SCAN+rVV10 converged them, and any other method is a single point on those. RPBE has no dispersion term, so can put a state that dispersion binds, as it does a large adsorbed molecule, far too high. This sort missed our check against the temperatures at which chlorosilanes and TiCl₄ begin to etch fluoride powders, which tests only an order. Over 17 cases, the energy of an atom's whole removal from one flat face in r²SCAN+rVV10 put 28 of 38 like pairs (74%) in the measured order, where the mark was 75% and chance gives 50%. Those cases rest on seven slabs, and no other ligand or sort of surface was tested. With two or more ligands on the atom, one search alone can miss a far lower form. "], "members": [{"member": "1", "note": "[surface] + HNMe₂ → [Ca with 1 NMe₂] + HF. NMe₂ is dimethylamide.", "r²SCAN+rVV10": 2.2, "HSE06-D3(BJ)": 2.07, "rev-vdW-DF2": 2.19, "RPBE": 2.67, "ωB97M-V": 2.21}, {"member": "2", "note": "[Ca with 1 NMe₂] + HNMe₂ → [Ca with 2 NMe₂] + HF. NMe₂ is dimethylamide. By a learned potential, the surface with 2 NMe₂ on its Ca atom and 2 F fewer is metastable by about 1.0 eV.", "r²SCAN+rVV10": 2.17, "HSE06-D3(BJ)": 2.06, "rev-vdW-DF2": 2.17, "RPBE": 2.75, "ωB97M-V": 2.18}], "agreement": {"margin": 0.03, "all methods but RPBE": {"on_each_member's_sign": {"agree": 2, "disagree": 0}, "on_each_pair's_order": {"agree": 0, "disagree": 0, "too_close_to_tell": 1}}, "all methods": {"on_each_member's_sign": {"agree": 2, "disagree": 0}, "on_each_pair's_order": {"agree": 0, "disagree": 0, "too_close_to_tell": 1}}, "HSE06-D3(BJ) against r²SCAN+rVV10": {"on_each_member's_sign": {"agree": 2, "disagree": 0}, "on_each_pair's_order": {"agree": 0, "disagree": 0, "too_close_to_tell": 1}, "mean_difference": -0.12, "mean_absolute_difference_as_percent_of_the_mean_size": 5.5, "mean_absolute_difference_in_changes_between_members_as_percent_of_their_mean_size": 66.7}, "rev-vdW-DF2 against r²SCAN+rVV10": {"on_each_member's_sign": {"agree": 2, "disagree": 0}, "on_each_pair's_order": {"agree": 0, "disagree": 0, "too_close_to_tell": 1}, "mean_difference": -0.005, "mean_absolute_difference_as_percent_of_the_mean_size": 0.2, "mean_absolute_difference_in_changes_between_members_as_percent_of_their_mean_size": 33.3}, "ωB97M-V against r²SCAN+rVV10": {"on_each_member's_sign": {"agree": 2, "disagree": 0}, "on_each_pair's_order": {"agree": 0, "disagree": 0, "too_close_to_tell": 1}, "mean_difference": 0.01, "mean_absolute_difference_as_percent_of_the_mean_size": 0.5, "mean_absolute_difference_in_changes_between_members_as_percent_of_their_mean_size": 0.0}, "RPBE against r²SCAN+rVV10": {"on_each_member's_sign": {"agree": 2, "disagree": 0}, "on_each_pair's_order": {"agree": 0, "disagree": 0, "too_close_to_tell": 1}, "mean_difference": 0.525, "mean_absolute_difference_as_percent_of_the_mean_size": 24.0, "mean_absolute_difference_in_changes_between_members_as_percent_of_their_mean_size": 366.7}}}, {"quantity": "the energy for the atom to leave with its ligands, in eV", "methods_and_checks": ["A model of a step in thermal atomic layer etching. Materials and reagents are varied systematically, so this pair needn't be a known or workable etch. Each value is the energy of its equation's right side less the left, so a large positive one is a very unfavourable step. What isn't in square brackets is a gas. Each gas is the one written molecule, though some would condense or form dimers, as those of Al and Ga do strongly. Plane-wave PAW DFT, with no zero-point terms. Learned potentials proposed the structures, r²SCAN+rVV10 converged them, and any other method is a single point on those. RPBE has no dispersion term, so can put a state that dispersion binds, as it does a large adsorbed molecule, far too high. This sort missed our check against the temperatures at which chlorosilanes and TiCl₄ begin to etch fluoride powders, which tests only an order. Over 17 cases, the energy of an atom's whole removal from one flat face in r²SCAN+rVV10 put 28 of 38 like pairs (74%) in the measured order, where the mark was 75% and chance gives 50%. Those cases rest on seven slabs, and no other ligand or sort of surface was tested. With two or more ligands on the atom, one search alone can miss a far lower form. "], "members": [{"member": "1", "note": "[Ca with 1 NMe₂] → [vacancy] + CaF(NMe₂).", "r²SCAN+rVV10": 6.01, "HSE06-D3(BJ)": 5.99, "rev-vdW-DF2": 5.35, "RPBE": 3.75, "ωB97M-V": 6.13}, {"member": "2", "note": "[Ca with 2 NMe₂] → [vacancy] + Ca(NMe₂)₂. By a learned potential, the surface with 2 NMe₂ on its Ca atom and 2 F fewer is metastable by about 1.0 eV.", "r²SCAN+rVV10": 5.52, "HSE06-D3(BJ)": 5.56, "rev-vdW-DF2": 4.83, "RPBE": 2.69, "ωB97M-V": 5.65}], "agreement": {"margin": 0.03, "all methods but RPBE": {"on_each_member's_sign": {"agree": 2, "disagree": 0}, "on_each_pair's_order": {"agree": 1, "disagree": 0}}, "all methods": {"on_each_member's_sign": {"agree": 2, "disagree": 0}, "on_each_pair's_order": {"agree": 1, "disagree": 0}}, "HSE06-D3(BJ) against r²SCAN+rVV10": {"on_each_member's_sign": {"agree": 2, "disagree": 0}, "on_each_pair's_order": {"agree": 1, "disagree": 0}, "mean_difference": 0.01, "mean_absolute_difference_as_percent_of_the_mean_size": 0.5, "mean_absolute_difference_in_changes_between_members_as_percent_of_their_mean_size": 12.2}, "rev-vdW-DF2 against r²SCAN+rVV10": {"on_each_member's_sign": {"agree": 2, "disagree": 0}, "on_each_pair's_order": {"agree": 1, "disagree": 0}, "mean_difference": -0.675, "mean_absolute_difference_as_percent_of_the_mean_size": 11.7, "mean_absolute_difference_in_changes_between_members_as_percent_of_their_mean_size": 6.1}, "ωB97M-V against r²SCAN+rVV10": {"on_each_member's_sign": {"agree": 2, "disagree": 0}, "on_each_pair's_order": {"agree": 1, "disagree": 0}, "mean_difference": 0.125, "mean_absolute_difference_as_percent_of_the_mean_size": 2.2, "mean_absolute_difference_in_changes_between_members_as_percent_of_their_mean_size": 2.0}, "RPBE against r²SCAN+rVV10": {"on_each_member's_sign": {"agree": 2, "disagree": 0}, "on_each_pair's_order": {"agree": 1, "disagree": 0}, "mean_difference": -2.54, "mean_absolute_difference_as_percent_of_the_mean_size": 44.1, "mean_absolute_difference_in_changes_between_members_as_percent_of_their_mean_size": 116.3}}}, {"quantity": "the energy of the whole removal from this site, in eV", "methods_and_checks": ["A model of a step in thermal atomic layer etching. Materials and reagents are varied systematically, so this pair needn't be a known or workable etch. Each value is the energy of its equation's right side less the left, so a large positive one is a very unfavourable step. What isn't in square brackets is a gas. Each gas is the one written molecule, though some would condense or form dimers, as those of Al and Ga do strongly. Plane-wave PAW DFT, with no zero-point terms. Learned potentials proposed the structures, r²SCAN+rVV10 converged them, and any other method is a single point on those. RPBE has no dispersion term, so can put a state that dispersion binds, as it does a large adsorbed molecule, far too high. This sort missed our check against the temperatures at which chlorosilanes and TiCl₄ begin to etch fluoride powders, which tests only an order. Over 17 cases, the energy of an atom's whole removal from one flat face in r²SCAN+rVV10 put 28 of 38 like pairs (74%) in the measured order, where the mark was 75% and chance gives 50%. Those cases rest on seven slabs, and no other ligand or sort of surface was tested. With two or more ligands on the atom, one search alone can miss a far lower form. "], "members": [{"member": "1", "note": "[surface] + HNMe₂ → [vacancy] + CaF(NMe₂) + HF.", "r²SCAN+rVV10": 8.21, "HSE06-D3(BJ)": 8.06, "rev-vdW-DF2": 7.54, "RPBE": 6.41, "ωB97M-V": 8.34}, {"member": "2", "note": "[surface] + 2 HNMe₂ → [vacancy] + Ca(NMe₂)₂ + 2 HF.", "r²SCAN+rVV10": 9.89, "HSE06-D3(BJ)": 9.69, "rev-vdW-DF2": 9.19, "RPBE": 8.11, "ωB97M-V": 10.04}], "agreement": {"margin": 0.03, "all methods but RPBE": {"on_each_member's_sign": {"agree": 2, "disagree": 0}, "on_each_pair's_order": {"agree": 1, "disagree": 0}}, "all methods": {"on_each_member's_sign": {"agree": 2, "disagree": 0}, "on_each_pair's_order": {"agree": 1, "disagree": 0}}, "HSE06-D3(BJ) against r²SCAN+rVV10": {"on_each_member's_sign": {"agree": 2, "disagree": 0}, "on_each_pair's_order": {"agree": 1, "disagree": 0}, "mean_difference": -0.175, "mean_absolute_difference_as_percent_of_the_mean_size": 1.9, "mean_absolute_difference_in_changes_between_members_as_percent_of_their_mean_size": 3.0}, "rev-vdW-DF2 against r²SCAN+rVV10": {"on_each_member's_sign": {"agree": 2, "disagree": 0}, "on_each_pair's_order": {"agree": 1, "disagree": 0}, "mean_difference": -0.685, "mean_absolute_difference_as_percent_of_the_mean_size": 7.6, "mean_absolute_difference_in_changes_between_members_as_percent_of_their_mean_size": 1.8}, "ωB97M-V against r²SCAN+rVV10": {"on_each_member's_sign": {"agree": 2, "disagree": 0}, "on_each_pair's_order": {"agree": 1, "disagree": 0}, "mean_difference": 0.14, "mean_absolute_difference_as_percent_of_the_mean_size": 1.5, "mean_absolute_difference_in_changes_between_members_as_percent_of_their_mean_size": 1.2}, "RPBE against r²SCAN+rVV10": {"on_each_member's_sign": {"agree": 2, "disagree": 0}, "on_each_pair's_order": {"agree": 1, "disagree": 0}, "mean_difference": -1.79, "mean_absolute_difference_as_percent_of_the_mean_size": 19.8, "mean_absolute_difference_in_changes_between_members_as_percent_of_their_mean_size": 1.2}}}, {"quantity": "the energy of the whole removal from the bulk crystal, in eV", "methods_and_checks": ["A model of a step in thermal atomic layer etching. Materials and reagents are varied systematically, so this pair needn't be a known or workable etch. Each value is the energy of its equation's right side less the left, so a large positive one is a very unfavourable step. What isn't in square brackets is a gas. Each gas is the one written molecule, though some would condense or form dimers, as those of Al and Ga do strongly. Plane-wave PAW DFT, with no zero-point terms. Learned potentials proposed the structures, r²SCAN+rVV10 converged them, and any other method is a single point on those. RPBE has no dispersion term, so can put a state that dispersion binds, as it does a large adsorbed molecule, far too high. This sort missed our check against the temperatures at which chlorosilanes and TiCl₄ begin to etch fluoride powders, which tests only an order. Over 17 cases, the energy of an atom's whole removal from one flat face in r²SCAN+rVV10 put 28 of 38 like pairs (74%) in the measured order, where the mark was 75% and chance gives 50%. Those cases rest on seven slabs, and no other ligand or sort of surface was tested. With two or more ligands on the atom, one search alone can miss a far lower form. "], "members": [{"member": "1", "note": "[Ca's share of the crystal] + HNMe₂ → CaF(NMe₂) + HF.", "r²SCAN+rVV10": 6.27, "HSE06-D3(BJ)": 6.18, "rev-vdW-DF2": 5.74, "RPBE": 4.86, "ωB97M-V": 6.28}, {"member": "2", "note": "[Ca's share of the crystal] + 2 HNMe₂ → Ca(NMe₂)₂ + 2 HF.", "r²SCAN+rVV10": 7.96, "HSE06-D3(BJ)": 7.81, "rev-vdW-DF2": 7.4, "RPBE": 6.55, "ωB97M-V": 7.98}], "agreement": {"margin": 0.03, "all methods but RPBE": {"on_each_member's_sign": {"agree": 2, "disagree": 0}, "on_each_pair's_order": {"agree": 1, "disagree": 0}}, "all methods": {"on_each_member's_sign": {"agree": 2, "disagree": 0}, "on_each_pair's_order": {"agree": 1, "disagree": 0}}, "HSE06-D3(BJ) against r²SCAN+rVV10": {"on_each_member's_sign": {"agree": 2, "disagree": 0}, "on_each_pair's_order": {"agree": 1, "disagree": 0}, "mean_difference": -0.12, "mean_absolute_difference_as_percent_of_the_mean_size": 1.7, "mean_absolute_difference_in_changes_between_members_as_percent_of_their_mean_size": 3.6}, "rev-vdW-DF2 against r²SCAN+rVV10": {"on_each_member's_sign": {"agree": 2, "disagree": 0}, "on_each_pair's_order": {"agree": 1, "disagree": 0}, "mean_difference": -0.545, "mean_absolute_difference_as_percent_of_the_mean_size": 7.7, "mean_absolute_difference_in_changes_between_members_as_percent_of_their_mean_size": 1.8}, "ωB97M-V against r²SCAN+rVV10": {"on_each_member's_sign": {"agree": 2, "disagree": 0}, "on_each_pair's_order": {"agree": 1, "disagree": 0}, "mean_difference": 0.015, "mean_absolute_difference_as_percent_of_the_mean_size": 0.2, "mean_absolute_difference_in_changes_between_members_as_percent_of_their_mean_size": 0.6}, "RPBE against r²SCAN+rVV10": {"on_each_member's_sign": {"agree": 2, "disagree": 0}, "on_each_pair's_order": {"agree": 1, "disagree": 0}, "mean_difference": -1.41, "mean_absolute_difference_as_percent_of_the_mean_size": 19.8, "mean_absolute_difference_in_changes_between_members_as_percent_of_their_mean_size": 0.0}}}, {"quantity": "the energy to take up the last ligand from another reagent, in eV", "methods_and_checks": ["A model of a step in thermal atomic layer etching. Materials and reagents are varied systematically, so this pair needn't be a known or workable etch. Each value is the energy of its equation's right side less the left, so a large positive one is a very unfavourable step. What isn't in square brackets is a gas. Each gas is the one written molecule, though some would condense or form dimers, as those of Al and Ga do strongly. Plane-wave PAW DFT, with no zero-point terms. Learned potentials proposed the structures, r²SCAN+rVV10 converged them, and any other method is a single point on those. RPBE has no dispersion term, so can put a state that dispersion binds, as it does a large adsorbed molecule, far too high. This sort missed our check against the temperatures at which chlorosilanes and TiCl₄ begin to etch fluoride powders, which tests only an order. Over 17 cases, the energy of an atom's whole removal from one flat face in r²SCAN+rVV10 put 28 of 38 like pairs (74%) in the measured order, where the mark was 75% and chance gives 50%. Those cases rest on seven slabs, and no other ligand or sort of surface was tested. With two or more ligands on the atom, one search alone can miss a far lower form. "], "members": [{"member": "1", "note": "[surface] + Ga(NMe₂)₃ → [Ca with 1 NMe₂] + GaF(NMe₂)₂.", "r²SCAN+rVV10": 1.46, "HSE06-D3(BJ)": 1.39, "rev-vdW-DF2": 1.5, "RPBE": 1.75, "ωB97M-V": 1.52}, {"member": "2", "note": "[Ca with 1 NMe₂] + Ga(NMe₂)₃ → [Ca with 2 NMe₂] + GaF(NMe₂)₂. By a learned potential, the surface with 2 NMe₂ on its Ca atom and 2 F fewer is metastable by about 1.0 eV.", "r²SCAN+rVV10": 1.44, "HSE06-D3(BJ)": 1.38, "rev-vdW-DF2": 1.48, "RPBE": 1.84, "ωB97M-V": 1.48}], "agreement": {"margin": 0.03, "all methods but RPBE": {"on_each_member's_sign": {"agree": 2, "disagree": 0}, "on_each_pair's_order": {"agree": 0, "disagree": 0, "too_close_to_tell": 1}}, "all methods": {"on_each_member's_sign": {"agree": 2, "disagree": 0}, "on_each_pair's_order": {"agree": 0, "disagree": 1}}, "HSE06-D3(BJ) against r²SCAN+rVV10": {"on_each_member's_sign": {"agree": 2, "disagree": 0}, "on_each_pair's_order": {"agree": 0, "disagree": 0, "too_close_to_tell": 1}, "mean_difference": -0.065, "mean_absolute_difference_as_percent_of_the_mean_size": 4.5, "mean_absolute_difference_in_changes_between_members_as_percent_of_their_mean_size": null}, "rev-vdW-DF2 against r²SCAN+rVV10": {"on_each_member's_sign": {"agree": 2, "disagree": 0}, "on_each_pair's_order": {"agree": 0, "disagree": 0, "too_close_to_tell": 1}, "mean_difference": 0.04, "mean_absolute_difference_as_percent_of_the_mean_size": 2.8, "mean_absolute_difference_in_changes_between_members_as_percent_of_their_mean_size": null}, "ωB97M-V against r²SCAN+rVV10": {"on_each_member's_sign": {"agree": 2, "disagree": 0}, "on_each_pair's_order": {"agree": 0, "disagree": 0, "too_close_to_tell": 1}, "mean_difference": 0.05, "mean_absolute_difference_as_percent_of_the_mean_size": 3.4, "mean_absolute_difference_in_changes_between_members_as_percent_of_their_mean_size": null}, "RPBE against r²SCAN+rVV10": {"on_each_member's_sign": {"agree": 2, "disagree": 0}, "on_each_pair's_order": {"agree": 0, "disagree": 0, "too_close_to_tell": 1}, "mean_difference": 0.345, "mean_absolute_difference_as_percent_of_the_mean_size": 23.8, "mean_absolute_difference_in_changes_between_members_as_percent_of_their_mean_size": null}}}, {"quantity": "the energy of the whole removal from this site by that reagent, in eV", "methods_and_checks": ["A model of a step in thermal atomic layer etching. Materials and reagents are varied systematically, so this pair needn't be a known or workable etch. Each value is the energy of its equation's right side less the left, so a large positive one is a very unfavourable step. What isn't in square brackets is a gas. Each gas is the one written molecule, though some would condense or form dimers, as those of Al and Ga do strongly. Plane-wave PAW DFT, with no zero-point terms. Learned potentials proposed the structures, r²SCAN+rVV10 converged them, and any other method is a single point on those. RPBE has no dispersion term, so can put a state that dispersion binds, as it does a large adsorbed molecule, far too high. This sort missed our check against the temperatures at which chlorosilanes and TiCl₄ begin to etch fluoride powders, which tests only an order. Over 17 cases, the energy of an atom's whole removal from one flat face in r²SCAN+rVV10 put 28 of 38 like pairs (74%) in the measured order, where the mark was 75% and chance gives 50%. Those cases rest on seven slabs, and no other ligand or sort of surface was tested. With two or more ligands on the atom, one search alone can miss a far lower form. "], "members": [{"member": "1", "note": "[surface] + Ga(NMe₂)₃ → [vacancy] + CaF(NMe₂) + GaF(NMe₂)₂.", "r²SCAN+rVV10": 7.47, "HSE06-D3(BJ)": 7.38, "rev-vdW-DF2": 6.85, "RPBE": 5.5, "ωB97M-V": 7.64}, {"member": "2", "note": "[surface] + 2 Ga(NMe₂)₃ → [vacancy] + Ca(NMe₂)₂ + 2 GaF(NMe₂)₂.", "r²SCAN+rVV10": 8.42, "HSE06-D3(BJ)": 8.33, "rev-vdW-DF2": 7.8, "RPBE": 6.28, "ωB97M-V": 8.64}], "agreement": {"margin": 0.03, "all methods but RPBE": {"on_each_member's_sign": {"agree": 2, "disagree": 0}, "on_each_pair's_order": {"agree": 1, "disagree": 0}}, "all methods": {"on_each_member's_sign": {"agree": 2, "disagree": 0}, "on_each_pair's_order": {"agree": 1, "disagree": 0}}, "HSE06-D3(BJ) against r²SCAN+rVV10": {"on_each_member's_sign": {"agree": 2, "disagree": 0}, "on_each_pair's_order": {"agree": 1, "disagree": 0}, "mean_difference": -0.09, "mean_absolute_difference_as_percent_of_the_mean_size": 1.1, "mean_absolute_difference_in_changes_between_members_as_percent_of_their_mean_size": 0.0}, "rev-vdW-DF2 against r²SCAN+rVV10": {"on_each_member's_sign": {"agree": 2, "disagree": 0}, "on_each_pair's_order": {"agree": 1, "disagree": 0}, "mean_difference": -0.62, "mean_absolute_difference_as_percent_of_the_mean_size": 7.8, "mean_absolute_difference_in_changes_between_members_as_percent_of_their_mean_size": 0.0}, "ωB97M-V against r²SCAN+rVV10": {"on_each_member's_sign": {"agree": 2, "disagree": 0}, "on_each_pair's_order": {"agree": 1, "disagree": 0}, "mean_difference": 0.195, "mean_absolute_difference_as_percent_of_the_mean_size": 2.5, "mean_absolute_difference_in_changes_between_members_as_percent_of_their_mean_size": 5.3}, "RPBE against r²SCAN+rVV10": {"on_each_member's_sign": {"agree": 2, "disagree": 0}, "on_each_pair's_order": {"agree": 1, "disagree": 0}, "mean_difference": -2.05, "mean_absolute_difference_as_percent_of_the_mean_size": 25.9, "mean_absolute_difference_in_changes_between_members_as_percent_of_their_mean_size": 17.9}}}]}